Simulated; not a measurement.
{"formula": "Li2Th(AsO4)2", "space_group": "P2_1/c", "property": "Bader charges", "method": {"name": "r²SCAN, with Bader's analysis of the density", "program": "our DFT code", "known_error": "In our tests on over 100 crystals, our DFT code's and VASP's mean charges of an element differed by 0.01 e in the median, and by about 0.3 e at most, in perchlorates, where our DFT code's match a calculation with all the electrons."}, "notes": ["Sites are numbered by element in the order of the structure's list, and are given only where an element's atoms differ by 0.05 e or more.", "A Bader charge is not an oxidation state: in a salt it's usually smaller, and in an alloy it also counts how the atoms share the space.", "Our own script averages the atoms' charges, and gives any maximum of the density on a bond between two like atoms of a non-metal or metalloid to those atoms.", "The values leave out spin–orbit coupling.", "The remaining notes are on the crystal's structure and ground state.", "The gap in r²SCAN is typically 20 to 30% too narrow, by our tests."], "structure": {"cell": {"a": 9.069, "b": 13.746, "c": 5.65, "beta": 106.06}, "sites": [["Li", "4e", 0.1047, 0.2473, 0.413], ["Li", "4e", 0.2354, 0.0652, 0.7108], ["Th", "4e", 0.3742, 0.6347, 0.5676], ["As", "4e", 0.1387, 0.6224, 0.9082], ["As", "4e", 0.3737, 0.1337, 0.2753], ["O", "4e", 0.047, 0.1473, 0.6373], ["O", "4e", 0.1867, 0.5485, 0.704], ["O", "4e", 0.2033, 0.1853, 0.2047], ["O", "4e", 0.2171, 0.5754, 0.192], ["O", "4e", 0.2298, 0.7254, 0.8497], ["O", "4e", 0.3965, 0.0549, 0.0526], ["O", "4e", 0.4225, 0.0916, 0.5669], ["O", "4e", 0.5096, 0.2149, 0.2369]], "relaxed_in": "r²SCAN", "starting_structure": "a measured one from the Crystallography Open Database"}, "values": {"mean_charges_e": {"Li": 0.91, "Th": 2.91, "As": 2.83, "O": -1.3}, "charges_of_unlike_sites_e": {"O1": -1.33, "O2": -1.24, "O3": -1.31, "O4": -1.3, "O5": -1.3, "O6": -1.3, "O7": -1.29, "O8": -1.31}, "mean_basin_volumes_Å3": {"Li": 3.3, "Th": 17.0, "As": 7.8, "O": 16.1}}, "ground_state": {"method": "r²SCAN", "program": "our DFT code", "energy_above_hull_meV_per_atom": 1, "magnetic_order": "none"}, "run_times": {"this_property": ["Our DFT code, r²SCAN single point with Bader charges (52 atoms, 64 k-points): 63 s on 16 vCPUs (AMD EPYC)."]}}